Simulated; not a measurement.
{"series": "A molecule breaks one of a surface atom's bonds (the proton's relay: none; the surface: Ge(111), with one H on each top Ge atom; the site: 1; the bond: to *Ge (a back bond); the atom's end groups: H₂Cl; the atom's bonds to the solid: 1; the added atom: Ge)", "what_changes": "the etchant", "about": "These values are gathered from the members' own records, and the series may have further members that aren't given here. A pair of members is compared in the methods that have both. The methods disagree on it if two put it in opposite orders, each by more than any stated margin, and it's otherwise too close to tell if one is within that margin. Signs are counted likewise. A percentage is null where the mean size is within the margin. Agreement between methods doesn't show that they're right.", "quantities": [{"quantity": "the barrier from the lowest earlier minimum on the surface to the saddle, in eV", "methods_and_checks": ["Plane-wave PAW DFT on slabs in VASP 6.6.1, with no zero-point terms. A learned potential proposed the structures, r²SCAN+rVV10 converged them, and any other method is a single point on those. Where 17 saddles from the same search were set against experiments, mostly for small molecules on silicon and metals, r²SCAN+rVV10's energy from the gas was off by 0.38 eV on average (70% of their mean size), and too low in 16. Against seven measured activation energies of eliminations from silanes, halodisilanes and germanes in the gas, r²SCAN+rVV10 with zero-point terms was off by 0.18 eV on average (8%), and missed our mark on the changes between like reactions (0.28 eV off, or about 100% of their mean size). On those molecules ωB97M-V (7%) and CCSD(T) (5%) met our marks. The highest step of one atom's removal didn't predict the measured activation energies of eight whole etches of Si and SiO₂, and missed our mark. Three of those, all by halogens or their atoms, had a stage for which no path to a stable product was found, and the other five were off by 0.8 eV on average (about 80%). These checks, and any counts of repeated searches, are from calculations in our DFT code, another code. The quickest 26 of 28 steps that were searched afresh in both codes had the same sort of outcome, though in one a search found only a part of the path. Their r²SCAN+rVV10 barriers and other energies differed by a mean 0.018 eV (under 2%), and by at most 0.05 eV but for two reaction energies (0.13 and 0.28 eV), whose searches probably found different products. The other 2 weren't compared. RPBE has no dispersion term, so can put a state that dispersion binds, as it does a large adsorbed molecule, far too high. The methods' agreement is therefore also counted without it. A value “on a cluster” is a hybrid's on the slab, corrected to the named method on a cluster that is cut from it, and so isn't independent of that hybrid's."], "members": [{"member": "HCl", "r²SCAN+rVV10": 1.71, "CCSD(T) on a cluster": 2.01, "HSE06-D3(BJ)": 1.83, "rev-vdW-DF2": 1.6, "RPBE": 1.9, "ωB97M-V on a cluster": 1.91}, {"member": "HF", "r²SCAN+rVV10": 1.9, "CCSD(T) on a cluster": 2.26, "HSE06-D3(BJ)": 2.07, "rev-vdW-DF2": 1.81, "RPBE": 1.81, "ωB97M-V on a cluster": 2.12}, {"member": "H₂O", "r²SCAN+rVV10": 1.6, "CCSD(T) on a cluster": 1.85, "HSE06-D3(BJ)": 1.71, "rev-vdW-DF2": 1.51, "RPBE": 1.57, "ωB97M-V on a cluster": 1.76}], "agreement": {"margin": 0.03, "all methods but CCSD(T) on a cluster and RPBE and ωB97M-V on a cluster": {"on_each_member's_sign": {"agree": 3, "disagree": 0}, "on_each_pair's_order": {"agree": 3, "disagree": 0}}, "all methods": {"on_each_member's_sign": {"agree": 3, "disagree": 0}, "on_each_pair's_order": {"agree": 2, "disagree": 1}}, "HSE06-D3(BJ) against r²SCAN+rVV10": {"on_each_member's_sign": {"agree": 3, "disagree": 0}, "on_each_pair's_order": {"agree": 3, "disagree": 0}, "mean_difference": 0.133, "mean_absolute_difference_as_percent_of_the_mean_size": 7.7, "mean_absolute_difference_in_changes_between_members_as_percent_of_their_mean_size": 20.0}, "rev-vdW-DF2 against r²SCAN+rVV10": {"on_each_member's_sign": {"agree": 3, "disagree": 0}, "on_each_pair's_order": {"agree": 3, "disagree": 0}, "mean_difference": -0.0967, "mean_absolute_difference_as_percent_of_the_mean_size": 5.6, "mean_absolute_difference_in_changes_between_members_as_percent_of_their_mean_size": 6.7}, "CCSD(T) on a cluster against r²SCAN+rVV10": {"on_each_member's_sign": {"agree": 3, "disagree": 0}, "on_each_pair's_order": {"agree": 3, "disagree": 0}, "mean_difference": 0.303, "mean_absolute_difference_as_percent_of_the_mean_size": 17.5, "mean_absolute_difference_in_changes_between_members_as_percent_of_their_mean_size": 36.7}, "RPBE against r²SCAN+rVV10": {"on_each_member's_sign": {"agree": 3, "disagree": 0}, "on_each_pair's_order": {"agree": 2, "disagree": 1}, "mean_difference": 0.0233, "mean_absolute_difference_as_percent_of_the_mean_size": 6.0, "mean_absolute_difference_in_changes_between_members_as_percent_of_their_mean_size": 93.3}, "ωB97M-V on a cluster against r²SCAN+rVV10": {"on_each_member's_sign": {"agree": 3, "disagree": 0}, "on_each_pair's_order": {"agree": 3, "disagree": 0}, "mean_difference": 0.193, "mean_absolute_difference_as_percent_of_the_mean_size": 11.1, "mean_absolute_difference_in_changes_between_members_as_percent_of_their_mean_size": 20.0}}}, {"quantity": "the largest rise on the whole way from the reactants to the products, any desorption included, in eV", "methods_and_checks": ["Plane-wave PAW DFT on slabs in VASP 6.6.1, with no zero-point terms. A learned potential proposed the structures, r²SCAN+rVV10 converged them, and any other method is a single point on those. Where 17 saddles from the same search were set against experiments, mostly for small molecules on silicon and metals, r²SCAN+rVV10's energy from the gas was off by 0.38 eV on average (70% of their mean size), and too low in 16. Against seven measured activation energies of eliminations from silanes, halodisilanes and germanes in the gas, r²SCAN+rVV10 with zero-point terms was off by 0.18 eV on average (8%), and missed our mark on the changes between like reactions (0.28 eV off, or about 100% of their mean size). On those molecules ωB97M-V (7%) and CCSD(T) (5%) met our marks. The highest step of one atom's removal didn't predict the measured activation energies of eight whole etches of Si and SiO₂, and missed our mark. Three of those, all by halogens or their atoms, had a stage for which no path to a stable product was found, and the other five were off by 0.8 eV on average (about 80%). These checks, and any counts of repeated searches, are from calculations in our DFT code, another code. The quickest 26 of 28 steps that were searched afresh in both codes had the same sort of outcome, though in one a search found only a part of the path. Their r²SCAN+rVV10 barriers and other energies differed by a mean 0.018 eV (under 2%), and by at most 0.05 eV but for two reaction energies (0.13 and 0.28 eV), whose searches probably found different products. The other 2 weren't compared. RPBE has no dispersion term, so can put a state that dispersion binds, as it does a large adsorbed molecule, far too high. The methods' agreement is therefore also counted without it. A value “on a cluster” is a hybrid's on the slab, corrected to the named method on a cluster that is cut from it, and so isn't independent of that hybrid's."], "members": [{"member": "HCl", "r²SCAN+rVV10": 1.71, "CCSD(T) on a cluster": 2.01, "HSE06-D3(BJ)": 1.83, "rev-vdW-DF2": 1.6, "RPBE": 1.9, "ωB97M-V on a cluster": 1.91}, {"member": "HF", "r²SCAN+rVV10": 1.9, "CCSD(T) on a cluster": 2.26, "HSE06-D3(BJ)": 2.07, "rev-vdW-DF2": 1.81, "RPBE": 1.81, "ωB97M-V on a cluster": 2.12}, {"member": "H₂O", "r²SCAN+rVV10": 1.6, "CCSD(T) on a cluster": 1.85, "HSE06-D3(BJ)": 1.71, "rev-vdW-DF2": 1.51, "RPBE": 1.57, "ωB97M-V on a cluster": 1.76}], "agreement": {"margin": 0.03, "all methods but CCSD(T) on a cluster and RPBE and ωB97M-V on a cluster": {"on_each_member's_sign": {"agree": 3, "disagree": 0}, "on_each_pair's_order": {"agree": 3, "disagree": 0}}, "all methods": {"on_each_member's_sign": {"agree": 3, "disagree": 0}, "on_each_pair's_order": {"agree": 2, "disagree": 1}}, "HSE06-D3(BJ) against r²SCAN+rVV10": {"on_each_member's_sign": {"agree": 3, "disagree": 0}, "on_each_pair's_order": {"agree": 3, "disagree": 0}, "mean_difference": 0.133, "mean_absolute_difference_as_percent_of_the_mean_size": 7.7, "mean_absolute_difference_in_changes_between_members_as_percent_of_their_mean_size": 20.0}, "rev-vdW-DF2 against r²SCAN+rVV10": {"on_each_member's_sign": {"agree": 3, "disagree": 0}, "on_each_pair's_order": {"agree": 3, "disagree": 0}, "mean_difference": -0.0967, "mean_absolute_difference_as_percent_of_the_mean_size": 5.6, "mean_absolute_difference_in_changes_between_members_as_percent_of_their_mean_size": 6.7}, "CCSD(T) on a cluster against r²SCAN+rVV10": {"on_each_member's_sign": {"agree": 3, "disagree": 0}, "on_each_pair's_order": {"agree": 3, "disagree": 0}, "mean_difference": 0.303, "mean_absolute_difference_as_percent_of_the_mean_size": 17.5, "mean_absolute_difference_in_changes_between_members_as_percent_of_their_mean_size": 36.7}, "RPBE against r²SCAN+rVV10": {"on_each_member's_sign": {"agree": 3, "disagree": 0}, "on_each_pair's_order": {"agree": 2, "disagree": 1}, "mean_difference": 0.0233, "mean_absolute_difference_as_percent_of_the_mean_size": 6.0, "mean_absolute_difference_in_changes_between_members_as_percent_of_their_mean_size": 93.3}, "ωB97M-V on a cluster against r²SCAN+rVV10": {"on_each_member's_sign": {"agree": 3, "disagree": 0}, "on_each_pair's_order": {"agree": 3, "disagree": 0}, "mean_difference": 0.193, "mean_absolute_difference_as_percent_of_the_mean_size": 11.1, "mean_absolute_difference_in_changes_between_members_as_percent_of_their_mean_size": 20.0}}}, {"quantity": "the saddle's energy from the gas, in eV", "methods_and_checks": ["Plane-wave PAW DFT on slabs in VASP 6.6.1, with no zero-point terms. A learned potential proposed the structures, r²SCAN+rVV10 converged them, and any other method is a single point on those. Where 17 saddles from the same search were set against experiments, mostly for small molecules on silicon and metals, r²SCAN+rVV10's energy from the gas was off by 0.38 eV on average (70% of their mean size), and too low in 16. Against seven measured activation energies of eliminations from silanes, halodisilanes and germanes in the gas, r²SCAN+rVV10 with zero-point terms was off by 0.18 eV on average (8%), and missed our mark on the changes between like reactions (0.28 eV off, or about 100% of their mean size). On those molecules ωB97M-V (7%) and CCSD(T) (5%) met our marks. The highest step of one atom's removal didn't predict the measured activation energies of eight whole etches of Si and SiO₂, and missed our mark. Three of those, all by halogens or their atoms, had a stage for which no path to a stable product was found, and the other five were off by 0.8 eV on average (about 80%). These checks, and any counts of repeated searches, are from calculations in our DFT code, another code. The quickest 26 of 28 steps that were searched afresh in both codes had the same sort of outcome, though in one a search found only a part of the path. Their r²SCAN+rVV10 barriers and other energies differed by a mean 0.018 eV (under 2%), and by at most 0.05 eV but for two reaction energies (0.13 and 0.28 eV), whose searches probably found different products. The other 2 weren't compared. RPBE has no dispersion term, so can put a state that dispersion binds, as it does a large adsorbed molecule, far too high. The methods' agreement is therefore also counted without it. A value “on a cluster” is a hybrid's on the slab, corrected to the named method on a cluster that is cut from it, and so isn't independent of that hybrid's."], "members": [{"member": "HCl", "r²SCAN+rVV10": 1.46, "CCSD(T) on a cluster": 1.79, "HSE06-D3(BJ)": 1.56, "rev-vdW-DF2": 1.35, "RPBE": 1.9, "ωB97M-V on a cluster": 1.67}, {"member": "HF", "r²SCAN+rVV10": 1.58, "CCSD(T) on a cluster": 2.02, "HSE06-D3(BJ)": 1.79, "rev-vdW-DF2": 1.52, "RPBE": 1.71, "ωB97M-V on a cluster": 1.85}, {"member": "H₂O", "r²SCAN+rVV10": 1.36, "CCSD(T) on a cluster": 1.65, "HSE06-D3(BJ)": 1.49, "rev-vdW-DF2": 1.29, "RPBE": 1.56, "ωB97M-V on a cluster": 1.55}], "agreement": {"margin": 0.03, "all methods but CCSD(T) on a cluster and RPBE and ωB97M-V on a cluster": {"on_each_member's_sign": {"agree": 3, "disagree": 0}, "on_each_pair's_order": {"agree": 3, "disagree": 0}}, "all methods": {"on_each_member's_sign": {"agree": 3, "disagree": 0}, "on_each_pair's_order": {"agree": 2, "disagree": 1}}, "HSE06-D3(BJ) against r²SCAN+rVV10": {"on_each_member's_sign": {"agree": 3, "disagree": 0}, "on_each_pair's_order": {"agree": 3, "disagree": 0}, "mean_difference": 0.147, "mean_absolute_difference_as_percent_of_the_mean_size": 10.0, "mean_absolute_difference_in_changes_between_members_as_percent_of_their_mean_size": 50.0}, "rev-vdW-DF2 against r²SCAN+rVV10": {"on_each_member's_sign": {"agree": 3, "disagree": 0}, "on_each_pair's_order": {"agree": 3, "disagree": 0}, "mean_difference": -0.08, "mean_absolute_difference_as_percent_of_the_mean_size": 5.5, "mean_absolute_difference_in_changes_between_members_as_percent_of_their_mean_size": 22.7}, "CCSD(T) on a cluster against r²SCAN+rVV10": {"on_each_member's_sign": {"agree": 3, "disagree": 0}, "on_each_pair's_order": {"agree": 3, "disagree": 0}, "mean_difference": 0.353, "mean_absolute_difference_as_percent_of_the_mean_size": 24.1, "mean_absolute_difference_in_changes_between_members_as_percent_of_their_mean_size": 68.2}, "RPBE against r²SCAN+rVV10": {"on_each_member's_sign": {"agree": 3, "disagree": 0}, "on_each_pair's_order": {"agree": 2, "disagree": 1}, "mean_difference": 0.257, "mean_absolute_difference_as_percent_of_the_mean_size": 17.5, "mean_absolute_difference_in_changes_between_members_as_percent_of_their_mean_size": 140.9}, "ωB97M-V on a cluster against r²SCAN+rVV10": {"on_each_member's_sign": {"agree": 3, "disagree": 0}, "on_each_pair's_order": {"agree": 3, "disagree": 0}, "mean_difference": 0.223, "mean_absolute_difference_as_percent_of_the_mean_size": 15.2, "mean_absolute_difference_in_changes_between_members_as_percent_of_their_mean_size": 36.4}}}, {"quantity": "the adsorption energy, in eV", "methods_and_checks": ["Plane-wave PAW DFT on slabs in VASP 6.6.1, with no zero-point terms. A learned potential proposed the structures, r²SCAN+rVV10 converged them, and any other method is a single point on those. Where 17 saddles from the same search were set against experiments, mostly for small molecules on silicon and metals, r²SCAN+rVV10's energy from the gas was off by 0.38 eV on average (70% of their mean size), and too low in 16. Against seven measured activation energies of eliminations from silanes, halodisilanes and germanes in the gas, r²SCAN+rVV10 with zero-point terms was off by 0.18 eV on average (8%), and missed our mark on the changes between like reactions (0.28 eV off, or about 100% of their mean size). On those molecules ωB97M-V (7%) and CCSD(T) (5%) met our marks. The highest step of one atom's removal didn't predict the measured activation energies of eight whole etches of Si and SiO₂, and missed our mark. Three of those, all by halogens or their atoms, had a stage for which no path to a stable product was found, and the other five were off by 0.8 eV on average (about 80%). These checks, and any counts of repeated searches, are from calculations in our DFT code, another code. The quickest 26 of 28 steps that were searched afresh in both codes had the same sort of outcome, though in one a search found only a part of the path. Their r²SCAN+rVV10 barriers and other energies differed by a mean 0.018 eV (under 2%), and by at most 0.05 eV but for two reaction energies (0.13 and 0.28 eV), whose searches probably found different products. The other 2 weren't compared. RPBE has no dispersion term, so can put a state that dispersion binds, as it does a large adsorbed molecule, far too high. The methods' agreement is therefore also counted without it. A value “on a cluster” is a hybrid's on the slab, corrected to the named method on a cluster that is cut from it, and so isn't independent of that hybrid's."], "members": [{"member": "HCl", "r²SCAN+rVV10": -0.25, "CCSD(T) on a cluster": -0.22, "HSE06-D3(BJ)": -0.27, "rev-vdW-DF2": -0.25, "RPBE": 0.0, "ωB97M-V on a cluster": -0.23}, {"member": "HF", "r²SCAN+rVV10": -0.32, "CCSD(T) on a cluster": -0.23, "HSE06-D3(BJ)": -0.28, "rev-vdW-DF2": -0.29, "RPBE": -0.1, "ωB97M-V on a cluster": -0.27}, {"member": "H₂O", "r²SCAN+rVV10": -0.24, "CCSD(T) on a cluster": -0.2, "HSE06-D3(BJ)": -0.22, "rev-vdW-DF2": -0.22, "RPBE": 0.0, "ωB97M-V on a cluster": -0.21}], "agreement": {"margin": 0.03, "all methods but CCSD(T) on a cluster and RPBE and ωB97M-V on a cluster": {"on_each_member's_sign": {"agree": 3, "disagree": 0}, "on_each_pair's_order": {"agree": 1, "disagree": 0, "too_close_to_tell": 2}}, "all methods": {"on_each_member's_sign": {"agree": 1, "disagree": 0, "too_close_to_tell": 2}, "on_each_pair's_order": {"agree": 0, "disagree": 0, "too_close_to_tell": 3}}, "HSE06-D3(BJ) against r²SCAN+rVV10": {"on_each_member's_sign": {"agree": 3, "disagree": 0}, "on_each_pair's_order": {"agree": 1, "disagree": 0, "too_close_to_tell": 2}, "mean_difference": 0.0133, "mean_absolute_difference_as_percent_of_the_mean_size": 9.9, "mean_absolute_difference_in_changes_between_members_as_percent_of_their_mean_size": 75.0}, "rev-vdW-DF2 against r²SCAN+rVV10": {"on_each_member's_sign": {"agree": 3, "disagree": 0}, "on_each_pair's_order": {"agree": 2, "disagree": 0, "too_close_to_tell": 1}, "mean_difference": 0.0167, "mean_absolute_difference_as_percent_of_the_mean_size": 6.2, "mean_absolute_difference_in_changes_between_members_as_percent_of_their_mean_size": 37.5}, "CCSD(T) on a cluster against r²SCAN+rVV10": {"on_each_member's_sign": {"agree": 3, "disagree": 0}, "on_each_pair's_order": {"agree": 0, "disagree": 0, "too_close_to_tell": 3}, "mean_difference": 0.0533, "mean_absolute_difference_as_percent_of_the_mean_size": 19.8, "mean_absolute_difference_in_changes_between_members_as_percent_of_their_mean_size": 75.0}, "RPBE against r²SCAN+rVV10": {"on_each_member's_sign": {"agree": 1, "disagree": 0, "too_close_to_tell": 2}, "on_each_pair's_order": {"agree": 2, "disagree": 0, "too_close_to_tell": 1}, "mean_difference": 0.237, "mean_absolute_difference_as_percent_of_the_mean_size": 87.7, "mean_absolute_difference_in_changes_between_members_as_percent_of_their_mean_size": 37.5}, "ωB97M-V on a cluster against r²SCAN+rVV10": {"on_each_member's_sign": {"agree": 3, "disagree": 0}, "on_each_pair's_order": {"agree": 2, "disagree": 0, "too_close_to_tell": 1}, "mean_difference": 0.0333, "mean_absolute_difference_as_percent_of_the_mean_size": 12.3, "mean_absolute_difference_in_changes_between_members_as_percent_of_their_mean_size": 37.5}}}, {"quantity": "the reaction energy, in eV", "methods_and_checks": ["Plane-wave PAW DFT on slabs in VASP 6.6.1, with no zero-point terms. A learned potential proposed the structures, r²SCAN+rVV10 converged them, and any other method is a single point on those. Where 17 saddles from the same search were set against experiments, mostly for small molecules on silicon and metals, r²SCAN+rVV10's energy from the gas was off by 0.38 eV on average (70% of their mean size), and too low in 16. Against seven measured activation energies of eliminations from silanes, halodisilanes and germanes in the gas, r²SCAN+rVV10 with zero-point terms was off by 0.18 eV on average (8%), and missed our mark on the changes between like reactions (0.28 eV off, or about 100% of their mean size). On those molecules ωB97M-V (7%) and CCSD(T) (5%) met our marks. The highest step of one atom's removal didn't predict the measured activation energies of eight whole etches of Si and SiO₂, and missed our mark. Three of those, all by halogens or their atoms, had a stage for which no path to a stable product was found, and the other five were off by 0.8 eV on average (about 80%). These checks, and any counts of repeated searches, are from calculations in our DFT code, another code. The quickest 26 of 28 steps that were searched afresh in both codes had the same sort of outcome, though in one a search found only a part of the path. Their r²SCAN+rVV10 barriers and other energies differed by a mean 0.018 eV (under 2%), and by at most 0.05 eV but for two reaction energies (0.13 and 0.28 eV), whose searches probably found different products. The other 2 weren't compared. RPBE has no dispersion term, so can put a state that dispersion binds, as it does a large adsorbed molecule, far too high. The methods' agreement is therefore also counted without it. A value “on a cluster” is a hybrid's on the slab, corrected to the named method on a cluster that is cut from it, and so isn't independent of that hybrid's."], "members": [{"member": "HCl", "r²SCAN+rVV10": -0.03, "CCSD(T) on a cluster": 0.12, "HSE06-D3(BJ)": 0.17, "rev-vdW-DF2": 0.03, "RPBE": -0.31, "ωB97M-V on a cluster": 0.07}, {"member": "HF", "r²SCAN+rVV10": 0.09, "CCSD(T) on a cluster": 0.24, "HSE06-D3(BJ)": 0.36, "rev-vdW-DF2": 0.15, "RPBE": -0.2, "ωB97M-V on a cluster": 0.18}, {"member": "H₂O", "r²SCAN+rVV10": 0.4, "CCSD(T) on a cluster": 0.51, "HSE06-D3(BJ)": 0.63, "rev-vdW-DF2": 0.45, "RPBE": 0.13, "ωB97M-V on a cluster": 0.48}], "agreement": {"margin": 0.03, "all methods but CCSD(T) on a cluster and RPBE and ωB97M-V on a cluster": {"on_each_member's_sign": {"agree": 2, "disagree": 0, "too_close_to_tell": 1}, "on_each_pair's_order": {"agree": 3, "disagree": 0}}, "all methods": {"on_each_member's_sign": {"agree": 1, "disagree": 2}, "on_each_pair's_order": {"agree": 3, "disagree": 0}}, "HSE06-D3(BJ) against r²SCAN+rVV10": {"on_each_member's_sign": {"agree": 2, "disagree": 0, "too_close_to_tell": 1}, "on_each_pair's_order": {"agree": 3, "disagree": 0}, "mean_difference": 0.233, "mean_absolute_difference_as_percent_of_the_mean_size": 134.6, "mean_absolute_difference_in_changes_between_members_as_percent_of_their_mean_size": 16.3}, "rev-vdW-DF2 against r²SCAN+rVV10": {"on_each_member's_sign": {"agree": 2, "disagree": 0, "too_close_to_tell": 1}, "on_each_pair's_order": {"agree": 3, "disagree": 0}, "mean_difference": 0.0567, "mean_absolute_difference_as_percent_of_the_mean_size": 32.7, "mean_absolute_difference_in_changes_between_members_as_percent_of_their_mean_size": 2.3}, "CCSD(T) on a cluster against r²SCAN+rVV10": {"on_each_member's_sign": {"agree": 2, "disagree": 0, "too_close_to_tell": 1}, "on_each_pair's_order": {"agree": 3, "disagree": 0}, "mean_difference": 0.137, "mean_absolute_difference_as_percent_of_the_mean_size": 78.8, "mean_absolute_difference_in_changes_between_members_as_percent_of_their_mean_size": 9.3}, "RPBE against r²SCAN+rVV10": {"on_each_member's_sign": {"agree": 1, "disagree": 1, "too_close_to_tell": 1}, "on_each_pair's_order": {"agree": 3, "disagree": 0}, "mean_difference": -0.28, "mean_absolute_difference_as_percent_of_the_mean_size": 161.5, "mean_absolute_difference_in_changes_between_members_as_percent_of_their_mean_size": 4.7}, "ωB97M-V on a cluster against r²SCAN+rVV10": {"on_each_member's_sign": {"agree": 2, "disagree": 0, "too_close_to_tell": 1}, "on_each_pair's_order": {"agree": 3, "disagree": 0}, "mean_difference": 0.09, "mean_absolute_difference_as_percent_of_the_mean_size": 51.9, "mean_absolute_difference_in_changes_between_members_as_percent_of_their_mean_size": 4.7}}}]}